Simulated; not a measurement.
{"formula": "Dy9Sb5O5", "space_group": "P4/n", "property": "plasma frequency and Fermi velocity", "method": {"name": "r²SCAN", "program": "Our DFT code and BoltzTraP2 26.3.1", "known_error": "In our tests on 28 metals, its plasma frequencies missed the measured ones by 13% in the median and were mostly too high, most of all in the magnets Fe and FeSn, at 1.7 and 2.6 times the measured."}, "notes": ["BoltzTraP2 interpolated the bands from 10982 irreducible k-points. The sums over the Fermi surface are at 300 K, without spin–orbit coupling. The plasma frequency is Drude's, unscreened. All electrons are taken to have one mean free path λ, which isn't calculated. Correlations that make electrons heavier are left out.", "The remaining notes are on the crystal's structure and ground state.", "Dy is calculated as trivalent, with its 4f electrons held in the core, so their moment and levels are left out. Its PAW file is pslibrary's, regenerated with an added f projector that was set by agreement with VASP.", "The ground state's values with spin–orbit coupling are our DFT code's without it, plus the changes that VASP finds in r²SCAN, since our DFT code can't add it with our PAW files that hold 4f electrons in the core."], "values": {"plasma_frequency_eV": 2.3, "rms_fermi_velocity_1e5_m_per_s": 4.47, "resistivity_times_mean_free_path_1e-16_ohm_m2": 45.4, "lowest_plasma_frequency_eV": 1.09, "highest_plasma_frequency_eV": 2.71, "resistivity_times_mean_free_path_along_best_axis_1e-16_ohm_m2": 33.7, "resistivity_times_mean_free_path_along_worst_axis_1e-16_ohm_m2": 146}, "structure": {"origin_choice": 2, "cell": {"a": 9.821, "c": 8.834}, "sites": [["Dy", "2c", 0.25, 0.25, 0.1725], ["Dy", "8g", 0.0242, 0.1672, 0.5015], ["Dy", "8g", 0.0447, 0.6459, 0.1592], ["Sb", "2c", 0.25, 0.25, 0.8191], ["Sb", "8g", 0.0543, 0.6542, 0.8021], ["O", "2c", 0.25, 0.25, 0.4356], ["O", "8g", 0.0245, 0.6299, 0.4134]], "relaxed_in": "r²SCAN", "starting_structure": "a measured one from the Crystallography Open Database"}, "ground_state": {"method": "r²SCAN", "program": "our DFT code", "energy_above_hull_meV_per_atom": 0, "magnetic_order_without_4f_moments": "none"}, "notes_on_the_results": {"notes": ["The plasma frequency is 2.71 eV in the ab plane and 1.09 along c, with a root mean square of 2.30. On their own k-mesh, these sums have 0.23 states per eV and atom at the Fermi level.", "The resistivity times λ is 33.7 × 10⁻¹⁶ Ω m² in the ab plane and 146 along c, with a harmonic mean of 45.4."]}, "run_times": {"this_property": ["Our DFT code, r²SCAN single point with band energies, 30 runs (38 atoms, 54 k-points): from 23 s (bands at 20 k-points) to 12 min (bands at 998 k-points) on 16 vCPUs, summing to 2.3 h.", "BoltzTraP2, band interpolation and Boltzmann transport, 6 runs (38 atoms): from 3 s (7 bands, 20 irreducible k-points) to 26 s (7 bands, 1,881 irreducible k-points) on 4 vCPUs (AMD EPYC), summing to 44 s.", "BoltzTraP2, band interpolation and Boltzmann transport, 2 runs (38 atoms, 7 bands): 92 s (5,100 irreducible k-points) and 6.6 min (10,982 irreducible k-points) on 32 vCPUs.", "Together these used 42 vCPU-hours."]}}